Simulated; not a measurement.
{"formula": "Li2BeBr4", "space_group": "I-42m", "property": "band gap", "method": {"name": "HSE06, without phonons or spin–orbit coupling, but for the values that name the coupling", "program": "dft"}, "notes": ["HSE06's band edges were sought on its k-mesh, at points where the ground state's bands lie at or near their edges, and where its own levels pointed to a narrower gap. So a place that symmetry doesn't fix is usually taken from those bands, and is only rough.", "Coordinates of k are in the reciprocal axes of the conventional cell."], "structure": {"cell": {"a": 5.86, "c": 10.327}, "sites": [["Li", "4d", 0, 0.5, 0.25], ["Be", "2a", 0, 0, 0], ["Br", "8i", 0.2225, 0.2225, 0.1151]], "relaxed_in": "r²SCAN+rVV10", "starting_structure": "a calculated one from the Alexandria database"}, "values": {"band_gap_eV": 6.4, "gap_type": "indirect", "valence_top_at": "near k = (0.53, 0, 0)", "conduction_bottom_at": "Γ", "least_direct_gap_eV": 6.43, "least_direct_gap_at": "Γ", "band_gap_with_spin_orbit_eV": 6.32}, "ground_state": {"method": "r²SCAN+rVV10", "program": "dft", "energy_above_hull_meV_per_atom": 17, "band_gap_eV": 5.76, "magnetic_order": "none"}, "notes_on_the_results": {"notes": ["The gap with spin–orbit coupling is HSE06's, less the 0.08 eV that the coupling takes from the gap in r²SCAN on this structure.", "In r²SCAN the coupling makes the gap direct.", "The remaining notes are on the crystal's structure and ground state.", "The crystal lies 17 meV per atom above another structure of this formula, one built by analogy in space group Pnma."], "on_the_method": {"known_error": "In our tests on 19 halides to which it gave over 6 eV, HSE06 was 2 eV narrower than the measured gap on average."}}, "run_times": {"this_property": ["HSE06 single point with band energies (7 atoms, 32 k-points, bands at 3 k-points): 7 s on 16 vCPUs (Intel Xeon).", "r²SCAN single point, 2 runs (7 atoms): 6 s (75 k-points) and 8 s (245 k-points) on 4 vCPUs (Intel Xeon).", "r²SCAN single point with band energies, 2 runs (7 atoms, 75 k-points): 8 s (bands at 16 k-points) and 9 s (bands at 39 k-points) on 4 vCPUs (Intel Xeon).", "r²SCAN+SOC single point with band energies (7 atoms, 75 k-points, with a search for the band edges over many further k-points): 26 s on 16 vCPUs (Intel Xeon).", "Together these used 11 vCPU-minutes.", "Of these, the runs added for a study of the band edges with spin–orbit coupling (methods run: r²SCAN, r²SCAN+SOC) used 9.0 vCPU-minutes.", "A calculation may also rest on runs that weren't added for it."]}}